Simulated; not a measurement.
{"formula": "Rb2PbSnBi2", "space_group": "P3m1", "property": "effective masses", "method": {"name": "r²SCAN+rVV10 without spin–orbit coupling or phonons, as the bare bands' conductivity masses, averaged over each edge's carriers at 300 K", "program": "The DFT code and BoltzTraP2 26.3.1", "known_error": "In our tests on two lead chalcogenides, of whose gaps spin–orbit coupling takes much, masses without it were about four times the measured ones or more."}, "notes": ["A carrier's mass is the harmonic mean over directions.", "The distance to the next band is the least at one k-point, among the states within 0.1 eV of the edge.", "Coordinates of k are in the reciprocal axes of the conventional cell.", "The remaining notes are on the crystal's structure and ground state.", "Without spin–orbit coupling, the gap in r²SCAN+rVV10 of a compound of Pb, Bi or Po can be far wider than the real one, as it is in PbTe and Bi₂Te₃.", "With spin–orbit coupling a gap in r²SCAN+rVV10 is usually too narrow, so it needn't be nearer the real one than the gap without."], "caution": "Some of these results are doubtful; see the notes after them.", "values": {"electron_mass_mₑ": 0.35, "electron_masses_by_direction_mₑ": {"in the ab plane": 0.34, "along c": 0.39}, "electron_density_of_states_mass_mₑ": 0.59, "effective_density_of_conduction_states_at_300_K_per_cm3": 1.1e+19, "conduction_bottom_at": "Γ", "distance_to_the_next_conduction_band_eV": 0.19, "hole_mass_mₑ": 0.24, "hole_masses_by_direction_mₑ": {"in the ab plane": 0.31, "along c": 0.16}, "hole_density_of_states_mass_mₑ": 0.82, "effective_density_of_valence_states_at_300_K_per_cm3": 1.9e+19, "valence_top_at": "near k = (0.06, 0.03, 0)", "distance_to_the_next_valence_band_eV": 0.32}, "structure": {"cell": {"a": 4.592, "c": 13.386}, "sites": [["Rb", "1a", 0, 0, 0], ["Rb", "1b", "1/3", "2/3", 0.4993], ["Pb", "1c", "2/3", "1/3", 0.6976], ["Sn", "1c", "2/3", "1/3", 0.2012], ["Bi", "1a", 0, 0, 0.3085], ["Bi", "1b", "1/3", "2/3", 0.81]], "relaxed_in": "r²SCAN+rVV10", "starting_structure": "a calculated one from the Open Quantum Materials Database"}, "ground_state": {"method": "r²SCAN+rVV10", "program": "dft", "energy_above_hull_meV_per_atom": 16, "magnetic_order": "none"}, "notes_on_the_results": {"notes": ["Spin–orbit coupling, which is left out, takes much of HSE06's gap, so the real masses may be far from these, and even several times lighter.", "With spin–orbit coupling HSE06 leaves little or no gap, so the real crystal may be a semimetal without these band edges."]}, "run_times": {"this_property": ["r²SCAN+rVV10 single point with band energies, 2 runs (6 atoms, 144 k-points): 9 s (bands at 1 k-point) and 16 s (bands at 27 k-points) on 4 vCPUs (Intel Xeon).", "r²SCAN+rVV10 single point with band energies, 5 runs (6 atoms, 144 k-points): from 9 s (bands at 255 k-points) to 15 s (bands at 129 k-points) on 16 vCPUs, summing to 61 s.", "BoltzTraP2, band interpolation and Boltzmann transport (6 atoms, 4 bands, 617 irreducible k-points): 16 s on 4 vCPUs (AMD EPYC).", "Together these used 19 vCPU-minutes."]}}